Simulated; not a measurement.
{"formula": "CaNi3(P2O7)2", "space_group": "P2_1/c", "property": "band gap and magnetic moments under pressure", "method": {"name": "r²SCAN+U (U = 2.4 eV on Ni), from cells of slightly less and more volume with the shape and atoms relaxed, at 0 K", "program": "dft", "known_error": "In our tests of r²SCAN on nine mostly stiff crystals without moments, the gap's dE/d ln V was on average 1.0 eV from the measured one and its dE/dP 7 meV per GPa, though a soft crystal's error per GPa can be many times that, and those tests say nothing of a magnet's slopes."}, "notes": ["The remaining notes are on the crystal's structure and ground state.", "In our tests on oxides of divalent Mn or Ni, the gap in r²SCAN with a U was mostly too narrow, by up to 1.8 eV.", "r²SCAN+U can choose the wrong magnetic order, or give one to a crystal that really has none."], "values": {"gap_slope_with_pressure_meV_per_GPa": 15.7, "gap_slope_with_log_volume_eV": -1.71, "least_direct_gap_slope_with_log_volume_eV": -1.44, "log_moment_slope_with_log_volume": 0.0, "hydrostatic_bulk_modulus_GPa": 109}, "structure": {"cell": {"a": 7.323, "b": 7.58, "c": 9.396, "beta": 111.93}, "sites": [["Ca", "2a", 0, 0, 0], ["Ni", "2b", 0.5, 0, 0], ["Ni", "4e", 0.3154, 0.1272, 0.4751], ["P", "4e", 0.0968, 0.0663, 0.7029], ["P", "4e", 0.3802, 0.7049, 0.1915], ["O", "4e", 0.1093, 0.5262, 0.8054], ["O", "4e", 0.1212, 0.1934, 0.5873], ["O", "4e", 0.173, 0.623, 0.1749], ["O", "4e", 0.2269, 0.1196, 0.8693], ["O", "4e", 0.3307, 0.6212, 0.6065], ["O", "4e", 0.4713, 0.5765, 0.1125], ["O", "4e", 0.4903, 0.7133, 0.3643]], "relaxed_in": "r²SCAN+U (U = 2.4 eV on Ni)", "starting_structure": "a calculated one from the Materials Project"}, "ground_state": {"method": "r²SCAN+U", "program": "dft", "energy_above_hull_meV_per_atom": 0, "band_gap_eV": 4.28, "magnetic_order": "antiferromagnetic"}, "notes_on_the_results": {"notes": ["With 2% less and more volume (steps of 0.02 in ln V), and the shape and atoms relaxed, in the same magnetic order, the pressure changes by +2.29 and −2.06 GPa, which is a bulk modulus of 109 GPa. Each 1% of volume changes a by 0.39%, b by 0.41% and c by 0.23%, and the angles too.", "The r²SCAN+U gap changes by +33 meV when squeezed and by −35 meV when stretched, so dE/d ln V is −1.71 eV and dE/dP is 15.7 meV per GPa.", "The least direct gap changes by +25 meV when squeezed and by −32 meV when stretched, so its dE/d ln V is −1.44 eV and its dE/dP is 13.2 meV per GPa.", "The integral of the spin density's size, which is 0.28 μB per atom, changes by 0.00% when squeezed and by −0.01% when stretched, so d ln m/d ln V is 0.00."]}, "run_times": {"this_property": ["r²SCAN+U relaxation in a fixed cell, 7 runs (44 atoms, 90 k-points, spin-polarised): from 1.7 min (2 steps) to 4.8 min (5 steps) on 16 vCPUs (AMD EPYC), summing to 24 min.", "r²SCAN+U single point with band energies, 3 runs (44 atoms, 90 k-points, bands at 54 k-points, spin-polarised): 95 s to 2.0 min each on 16 vCPUs (AMD EPYC), summing to 5.4 min.", "Together these used 7.9 vCPU-hours."]}}